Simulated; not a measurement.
{"formula": "V14WCr", "space_group": "Cmmm", "property": "relaxed structure and formation energy", "method": {"name": "r²SCAN", "program": "dft", "known_error": "On magnetic metals in our tests, it missed measured formation enthalpies by 0.08 eV per atom and volumes by 2% on average. Its competing phases and elements may have used any of our builds. Put on one zero, their energies agreed within 0.13 meV per atom in nine of ten, but about one magnetic run in fifty ended in another state."}, "notes": ["A learned potential took the relaxation's first steps, and DFT finished it. No distortion of lower symmetry was looked for, except any that an order of spins or orbitals brings, so the crystal may be unstable against one.", "The values with spin–orbit coupling rest on a further run, with no atom moved and the spins started along c. All the others leave it out.", "The hull is built from a list of measured and predicted phases of these elements, in the same method. Most of those were relaxed by a learned potential and then loosely by DFT, which in a few left the potential's cell as it was.", "In our tests the cohesive energies of 22 transition metals missed by 0.4 eV per atom on average, and a compound carries its elements' errors in proportion.", "The states at the Fermi level are averaged over about 0.1 eV.", "A label such as V1 counts that element's sites, in the structure's order.", "The formation energy is relative to bcc V, bcc W and antiferromagnetic bcc Cr.", "Our list of phases has no other structure of this formula, so none was compared.", "r²SCAN puts the magnetic metals Cr, Fe and Co too low in energy beside many of their compounds, so one that has been made can seem unstable, most of all where that element is among its competing phases. In our tests, the formation energies of CoSb, Co₂P, Zr₂Co, HfCo₂, FeGe, FeSi and Cr₃Si lay about 0.1 to 0.2 eV per atom above measured ones, but those of Pt's alloys with Cr or Fe (CrPt₃, FePt, FePt₃ and Fe₃Pt) lay about as far below.", "r²SCAN can give a metal moments that are too large, or that the real one lacks, and can choose the wrong order."], "caution": "Some of these results are doubtful; see the notes after them.", "values": {"formation_energy_eV_per_atom": -0.001, "energy_above_hull_meV_per_atom": 19, "cohesive_energy_eV_per_atom": 4.8, "band_gap_eV": 0.0, "states_at_fermi_level_per_eV_per_atom": 1.41, "unenhanced_sommerfeld_coefficient_mJ_per_K2_per_mol_of_atoms": 3.32, "density_g_per_cm3": 7.34, "volume_Å3_per_atom": 13.41, "magnetic_order": "antiferromagnetic", "kind_of_order_is_decided_in_this_method": false, "net_moment_μB_per_formula_unit": 0.0, "formation_energy_with_spin_orbit_eV_per_atom": 0.001, "band_gap_with_spin_orbit_eV": 0.0, "states_at_fermi_level_with_spin_orbit_per_eV_per_atom": 1.41, "dimensions_of_bonding": 3, "is_polar": false, "nearest_neighbours_Å": {"V–Cr": 2.54, "V–V": 2.56, "V–W": 2.58}, "neighbours": {"V1, V2 and V3": "14 V (8 at 2.56 to 2.63 and 6 at 2.96 to 3.02 Å)", "V4": "2 Cr at 2.60 Å, 2 W at 2.60 Å and 10 V (4 at 2.62, 4 at 2.97 and 2 at 2.99 Å)", "V5": "12 V (8 at 2.56 to 2.62 and 4 at 2.96 to 2.99 Å), 1 Cr at 3.01 Å and 1 W at 3.02 Å", "V6": "1 Cr at 2.54 Å, 12 V at 2.58 to 3.06 Å and 1 W at 2.58 Å", "W": "12 V (4 at 2.58, 4 at 2.60 and 4 at 3.02 Å) and 2 Cr at 2.99 Å", "Cr": "12 V (4 at 2.54, 4 at 2.60 and 4 at 3.01 Å) and 2 W at 2.99 Å"}, "lowest_mixture_of_other_formulas": [{"formula": "V13W", "space_group": "P2/m", "share_of_atoms": 0.875, "formation_energy_eV_per_atom": -0.022, "structure_is_from": "our own calculations"}, {"formula": "Cr", "share_of_atoms": 0.062}, {"formula": "V", "share_of_atoms": 0.062}], "energy_above_that_mixture_meV_per_atom": 19}, "structure": {"cell": {"a": 5.989, "b": 8.491, "c": 8.439}, "sites": [["V", "2a", 0, 0, 0], ["V", "2b", 0.5, 0, 0], ["V", "4e", 0.25, 0.25, 0], ["V", "4f", 0.25, 0.25, 0.5], ["V", "8n", 0, 0.2494, 0.2458], ["V", "8o", 0.2449, 0, 0.2539], ["W", "2c", 0.5, 0, 0.5], ["Cr", "2d", 0, 0, 0.5]], "relaxed_in": "r²SCAN", "before_relaxation": {"source": "a calculated one from the Alexandria database", "space_group": "Cmmm", "cell": {"a": 6.022, "b": 8.478, "c": 8.495}, "sites": [["V", "2a", 0, 0, 0], ["V", "2b", 0.5, 0, 0], ["V", "4e", 0.25, 0.25, 0], ["V", "4f", 0.25, 0.25, 0.5], ["V", "8n", 0, 0.25, 0.2441], ["V", "8o", 0.2447, 0, 0.2522], ["W", "2c", 0.5, 0, 0.5], ["Cr", "2d", 0, 0, 0.5]]}}, "notes_on_the_results": {"notes": ["The relaxed crystal is itself among the listed phases, one from Alexandria.", "The magnetic order is undecided, since the lowest states are too close to rank with confidence."]}, "run_times": {"relaxation_and_ground_state": ["The learned potential PET-OMat, first guess at the structure, which DFT may not use (16 atoms): 8 s on 4 vCPUs (Intel Xeon).", "r²SCAN single point (16 atoms, 48 k-points, spin-polarised): 5.9 min on 4 vCPUs (AMD EPYC).", "r²SCAN single point (16 atoms, 240 k-points, spin-polarised, light settings): 6.3 min on 16 vCPUs (AMD EPYC).", "r²SCAN relaxation, 10 runs: from 18 s (16 atoms, 245 k-points, 5 steps) to 3.5 min (32 atoms, 120 k-points, spin-polarised, 7 steps) on 16 vCPUs (AMD EPYC), summing to 17 min.", "r²SCAN single point (16 atoms, 240 k-points, light settings): 22 s on 4 vCPUs (AMD EPYC).", "r²SCAN single point, 26 runs: from 13 s (16 atoms, 240 k-points, spin-polarised, light settings) to 2.9 min (32 atoms, 480 k-points, spin-polarised) on 16 vCPUs (AMD EPYC), summing to 16 min.", "r²SCAN single point with band energies (32 atoms, 480 k-points, bands at 116 k-points, spin-polarised): 2.5 min on 16 vCPUs (AMD EPYC).", "r²SCAN single point with density of states (32 atoms, 54 k-points, 432-point k-mesh for the density of states, spin-polarised): 72 s on 16 vCPUs (AMD EPYC).", "r²SCAN+SOC single point with density of states (32 atoms, 54 k-points, 432-point k-mesh for the density of states): 6.1 min on 16 vCPUs (AMD EPYC).", "Together these used 14 vCPU-hours."]}}